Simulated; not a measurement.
{"formula": "GaVO4", "space_group": "C2/m", "property": "point defect", "of": {"defect": "V on Ga's site"}, "method": {"name": "DD-RSH-CAM supercell at one k-point, with the atoms held where r²SCAN left them after a search in PBEsol, and corrected for its size", "program": "Our DFT code for the hybrid's energies, with VASP 6.6.1 for the search and the defect's orbitals, our DFT code for the band gap and the permittivities, and pydefect 0.10.1 for the correction", "known_error": "This sort of defect wasn't checked systematically, but donors' levels deeper than 0.1 eV were 0.4 eV from measured ones on average, and anion vacancies' 0.2 eV. Those checks against measurement, and any on this hybrid's levels in the notes, took its energies from VASP, and weren't repeated with our DFT code's, which are used here."}, "notes": ["Charges from +2 to −2 were calculated, in a supercell of 96 atoms whose images lie 9.8 Å apart. There, at one mean-value k-point, away from Γ, VASP relaxed 25 defect structures with PBEsol, and then, with r²SCAN, the best at each charge that the defect held. A relaxation stops, often at its first step in the second functional, once it is predicted to gain under 4 meV more in the first or 8 meV in the second, and that gain is counted. One that runs out of steps may have up to 50 meV left. The size correction (after Kumagai and Oba) uses a static permittivity of 16 to 75 by axis.", "Where V has a partly filled d or f shell, its levels are less sure, since its structures and spins come from semilocal functionals, and a hybrid too can misplace such a shell.", "Only the nearest neighbours are listed, so longer bonds may be left out.", "The remaining notes are on the crystal's structure and ground state.", "In our tests on thirteen oxides of pentavalent V, the gap in r²SCAN was from 13% narrower than the measured one to 30% wider, and more often wider."], "caution": "Some of these results are doubtful; see the notes after them.", "values": {"host_band_gap_eV": 4.82, "stable_charges": [2, 0, -1], "further_charges_may_be_stable": true, "transition_levels": [{"charges": "+2/0", "above_valence_band_eV": 2.25, "below_conduction_band_eV": 2.58}, {"charges": "0/-1", "above_valence_band_eV": 3.01, "below_conduction_band_eV": 1.81}]}, "structure": {"cell": {"a": 12.028, "b": 3.615, "c": 6.548, "beta": 107.58}, "sites": [["Ga", "4i", 0.1991, 0, 0.3076], ["V", "4i", 0.0996, 0, 0.7348], ["O", "4i", 0.0488, 0, 0.3491], ["O", "4i", 0.1366, 0, 0.9978], ["O", "4i", 0.2557, 0, 0.6515], ["O", "4i", 0.3712, 0, 0.3046]], "relaxed_in": "r²SCAN", "starting_structure": "a calculated one from the Alexandria database"}, "ground_state": {"method": "r²SCAN", "program": "our DFT code", "energy_above_hull_meV_per_atom": 24, "magnetic_order": "none"}, "notes_on_the_results": {"notes": ["VASP then ran DD-RSH-CAM on five of the defect's structures and on the perfect cell, with the atoms held. Those are the states that were stable in r²SCAN or might become so, with any other spin that lay lowest in PBEsol but that neither of the two could hold, and the hybrid hasn't tested any other charge. The valence-band top is the perfect cell's highest level, moved by r²SCAN's step from its k-point to the true top, and the gap of 4.8 eV is DD-RSH-CAM's by our DFT code. DD-RSH-CAM's share of exact exchange falls from 100% at short range to 20% at long range, which is the inverse of the crystal's electronic permittivity, and is half way between at 0.3 Å. Where a band edge is made of d levels whose shell isn't full, DD-RSH-CAM's gap can be far too wide: by 1 to 3 eV in the monoxides from MnO to NiO (Liu et al., 2020, J. Phys.: Condens. Matter 32, 015502). In our tests it is 0.7 eV too wide in TiO₂, whose shell is empty, and in LiCoO₂, whose cobalt has no moment, it is 6.5 eV where HSE06 gives 4.2. Our DFT code then ran each of VASP's DD-RSH-CAM supercells again, with its own PAW files, starting from VASP's spins, and sought no other spin. The hybrid's energies and forces, the potentials for its size corrections and the perfect cell's levels are all our DFT code's. VASP's runs give only the shapes and heights of the defect's orbitals, which decide whether a state counts, and the atoms' shares of the spin.", "As the Fermi level rises through the gap, the defect's charge goes from +2 to 0, then −1. (+2/0) lies 2.25 eV above the valence-band top and 2.58 eV below the conduction-band bottom. It takes more than one electron at once (negative U), and there the charge +1 lies 0.11 eV higher. (0/−1) lies 3.01 eV above the valence-band top and 1.81 eV below the conduction-band bottom.", "Counting from the valence-band top, the study from r²SCAN's energies, in HSE06's gap of 3.7 eV, has (+2/+1) at 2.34 eV; (+1/0) at 2.41 eV; (0/−1) at 2.91 eV. That puts (+2/+1) 1.37 eV, (+1/0) 1.30 eV and (0/−1) 0.80 eV below HSE06's conduction-band bottom. That study's figures are by VASP.", "At a charge of +2, it has 5 O at 1.67 to 1.99 Å, where Ga had 6 O at 1.88 to 2.15 Å (of which 1 O is now 2.38 Å away). At a charge of 0, with two unpaired electrons and 84% of the atoms' spin on three V and one O, it has 6 O at 1.69 to 2.34 Å, where Ga had 6 O at 1.88 to 2.15 Å. At a charge of −1, with three unpaired electrons and 91% of the atoms' spin on three V, it has 6 O at 1.73 to 2.33 Å, where Ga had 6 O at 1.88 to 2.15 Å.", "At a charge of −2 the run of a structure that isn't among the stable ones in r²SCAN didn't finish soundly, and is left out.", "At a charge of 0, DD-RSH-CAM leaves a force of 5.0 eV/Å, net of any in the perfect cell, on an atom, so that state might gain up to some tenths of an eV by relaxing.", "The remaining notes are on the crystal's structure and ground state.", "The crystal lies 24 meV per atom above another structure of this formula, one built by analogy with a form of InVO₄, in space group Cmcm."]}, "run_times": {"this_property": ["Our DFT code, r²SCAN DFPT permittivity and Born charges with their ground state (12 atoms, 108 k-points, further k-points of its own for the field's response): 12 s on 16 vCPUs (AMD EPYC).", "Our DFT code, RPA@r²SCAN dielectric matrix at one q-point with its ground state (12 atoms, 6 k-points, 1,218 empty bands, 150 eV screening cutoff): 23 s on 16 vCPUs (Intel Xeon).", "Our DFT code, DD-RSH-CAM single point (12 atoms, 80 k-points): 85 s on 16 vCPUs (Intel Xeon).", "Our DFT code, DD-RSH-CAM's screened stand-in single point with band energies (12 atoms, 80 k-points, bands at 7 k-points): 3.2 min on 16 vCPUs (Intel Xeon).", "Our DFT code, r²SCAN single point (12 atoms, 80 k-points): 9 s on 4 vCPUs (Intel Xeon).", "Our DFT code, HSE06 single point with band energies (12 atoms, 80 k-points, bands at 7 k-points): 1.8 min on 16 vCPUs (Intel Xeon).", "Our DFT code, r²SCAN single point with band energies (12 atoms, 196 k-points, bands at 4 k-points): 8 s on 4 vCPUs (Intel Xeon).", "Our DFT code, r²SCAN DFPT Γ-point phonons, permittivity and Born charges with their ground state (12 atoms, 108 k-points, further k-points of its own for the field's response): 27 s on 16 vCPUs (AMD EPYC).", "pydefect, finite-size charge corrections, 29 runs: 2 to 6 s each on 4 vCPUs, summing to 99 s.", "Our DFT code, DD-RSH-CAM single point of a supercell, 5 runs (96 atoms, 1 k-point): from 5.3 min to 43 min (spin-polarised) on 4 vCPUs (Intel Xeon), summing to 91 min.", "Its runs, timed or not, include those on the perfect crystal, and the semilocal search for the defect's structures."]}}